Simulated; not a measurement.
{"formula": "Hg2BeTe3", "space_group": "Cmc2_1", "property": "point defect", "of": {"defect": "interstitial Te"}, "method": {"name": "HSE06 supercell at one k-point, with the atoms held where r²SCAN+rVV10 left them after a search in PBEsol, and corrected for its size", "program": "VASP 6.6.1, with our DFT code for the band gap and the permittivities, and pydefect 0.10.1 for the correction", "known_error": "This sort of defect wasn't checked systematically, but donors' levels deeper than 0.1 eV were 0.3 eV from measured ones on average, and anion vacancies' 0.5 eV."}, "notes": ["Charges from +2 to −2 were calculated, in a supercell of 48 atoms whose images lie 10.5 Å apart. There, at one mean-value k-point, away from Γ, VASP relaxed 16 defect structures with PBEsol, and then, with r²SCAN+rVV10, the best at each charge that the defect held. A relaxation stops, often at its first step in the second functional, once it is predicted to gain under 4 meV more in the first or 8 meV in the second, and that gain is counted. One that runs out of steps may have up to 50 meV left. The size correction (after Kumagai and Oba) uses a static permittivity of 15.8 to 15.9 by axis.", "Each charge's spin was chosen at a k-point that splits degenerate levels, and in PBEsol unless another came close there, so a higher one may be the true one. Only its likeliest places were calculated, so a lower one may have been missed. Only the nearest neighbours are listed, so longer bonds may be left out.", "The remaining notes are on the crystal's structure and ground state.", "Without spin–orbit coupling, a narrow gap in r²SCAN+rVV10 of a compound of Sb, Te, Hg or Tl can be too wide as well as too narrow.", "With spin–orbit coupling a gap in r²SCAN+rVV10 is usually too narrow, so it needn't be nearer the real one than the gap without."], "caution": "Some of these results are doubtful; see the notes after them.", "values": {"host_band_gap_eV": 1.22, "stable_charges": [2, 1, 0], "transition_levels": [{"charges": "+2/+1", "above_valence_band_eV": 0.07, "below_conduction_band_eV": 1.15}, {"charges": "+1/0", "above_valence_band_eV": 0.18, "below_conduction_band_eV": 1.04}]}, "structure": {"cell": {"a": 13.102, "b": 7.596, "c": 7.195}, "sites": [["Hg", "8b", 0.1584, 0.1696, 0], ["Be", "4a", 0, 0.3459, 0.494], ["Te", "4a", 0, 0.3686, 0.8377], ["Te", "8b", 0.1506, 0.1866, 0.391]], "relaxed_in": "r²SCAN+rVV10", "starting_structure": "a calculated one from the Open Quantum Materials Database"}, "ground_state": {"method": "r²SCAN+rVV10", "program": "our DFT code", "energy_above_hull_meV_per_atom": 13, "magnetic_order": "none"}, "notes_on_the_results": {"notes": ["VASP then ran HSE06 on four of the defect's structures and on the perfect cell, with the atoms held. Those are the states that were stable in r²SCAN or might become so, and the hybrid hasn't tested any other charge. The valence-band top is the perfect cell's highest level, moved by r²SCAN's step from its k-point to the true top, and the gap of 1.2 eV is HSE06's by our DFT code. These values leave out spin–orbit coupling, which narrows the ground state's gap by 0.25 eV.", "As the Fermi level rises through the gap, the defect's charge goes from +2 to +1, then 0. (+2/+1) lies 0.07 eV above the valence-band top and 1.15 eV below the conduction-band bottom. (+1/0) lies 0.18 eV above the valence-band top and 1.04 eV below the conduction-band bottom. No negative state was found to be stable in the gap (though the crossing (0/−2) lies only 0.34 eV inside the conduction band).", "Counting from the valence-band top, the study from r²SCAN+rVV10's energies, in the same gap, has (+2/+1) at 0.05 eV; (+1/0) at 0.16 eV.", "At a charge of 0, it has 2 Hg at 2.73 to 2.87 Å, 2 Te at 2.75 to 3.25 Å and 1 Be at 3.29 Å, and one Te atom has moved 1.2 Å away from it. At a charge of +1, with one unpaired electron and 46% of the atoms' spin on one Te, it has 2 Hg at 2.75 to 3.20 Å, 2 Te at 2.77 to 3.19 Å and 1 Be at 3.03 Å, and one Te atom has moved 1.2 Å away from it. At a charge of +2, it has 3 Te at 2.80 to 3.11 Å, 1 Be at 2.86 Å and 2 Hg at 3.24 to 3.27 Å, and 3 Hg atoms have moved 0.6 to 0.7 Å away from it.", "That near the valence-band top, and at so high a charge, (+2/+1) may not lie in the gap at all, given the error of the correction for the cell's size.", "The charge +1 is stable by only 0.05 eV, which is within this method's error, so it may not be stable at all."]}, "run_times": {"this_property": ["Our DFT code, r²SCAN single point, 2 runs (12 atoms): 13 s (36 k-points) and 36 s (120 k-points) on 4 vCPUs (AMD EPYC).", "Our DFT code, r²SCAN single point with band energies (12 atoms, 72 k-points, bands at 76 k-points): 22 s on 16 vCPUs (Intel Xeon).", "Our DFT code, r²SCAN single point with band energies, 2 runs (12 atoms, bands at 4 k-points): 16 s (64 k-points) and 22 s (72 k-points) on 4 vCPUs.", "Our DFT code, HSE06 single point with band energies (12 atoms, 48 k-points, bands at 1 k-point): 4.3 min on 16 vCPUs (AMD EPYC).", "Our DFT code, r²SCAN DFPT Γ-point phonons, permittivity and Born charges with their ground state (12 atoms, 72 k-points, further k-points of its own for the field's response): 1.9 min on 16 vCPUs (AMD EPYC).", "pydefect, finite-size charge corrections, 18 runs: 2 to 3 s each on 4 vCPUs, summing to 47 s.", "Its runs, timed or not, include those on the perfect crystal, and the semilocal search for the defect's structures."]}}